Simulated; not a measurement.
{"formula": "TlYFeCl6", "space_group": "C2", "property": "electric field gradients and quadrupole couplings", "method": {"name": "r²SCAN+U+rVV10 (U = 2.5 eV on Fe)", "program": "dft", "known_error": "In our tests on 74 crystals, none a known magnet or with a U, 83 quadrupole couplings lay typically 10% from the measured ones, but small ones can be far off, and in four salts with nearly degenerate d orbitals Fe's Mössbauer splittings were mostly 1.6 to 3 times too large."}, "notes": ["The gradients are for atoms at rest. Vzz is the tensor's principal value of largest size. A coupling is the size of eQVzz/h, for the isotope's tabulated quadrupole moment Q (Stone, IAEA, INDC(NDS)-0833, 2021). A site's number counts its element's sites in the structure's order.", "Spin–orbit coupling is left out, which can move the gradients at and beside Tl. In our tests it moved some heavy elements' by next to nothing, and Bi's in Bi₂Se₃ by over half.", "We haven't compared a gradient at Tl with measurement, so the known error doesn't cover it.", "The gradients are those of the magnetic state, whose order, uneven filling of the orbitals or slight distortion can give a site a gradient or an asymmetry that the structure's symmetry forbids. Where it makes a site's atoms differ, the largest is given. An NQR line leaves out the hyperfine field of that order, which would split it.", "The remaining notes are on the crystal's structure and ground state.", "The crystal's structure is within 0.1 Å of space group P312.", "In our tests on five chlorides and bromides, the gap in r²SCAN with a U was up to 1.5 eV too narrow.", "r²SCAN+U+rVV10 can choose the wrong magnetic order, or give one to a crystal that really has none.", "With a U, an order of the d orbitals can distort a crystal far more than it really does."], "caution": "The crystal's structure or ground state is in some doubt; see the notes after the results.", "structure": {"cell": {"a": 6.688, "b": 11.566, "c": 6.779, "beta": 90.3}, "sites": [["Tl", "2a", 0, 0, 0], ["Y", "2b", 0, 0.3309, 0.5], ["Fe", "2b", 0, 0.6663, 0.5], ["Cl", "4c", 0.1261, 0.5077, 0.7149], ["Cl", "4c", 0.1732, 0.8097, 0.714], ["Cl", "4c", 0.1987, 0.1838, 0.7214]], "relaxed_in": "r²SCAN+U+rVV10 (U = 2.5 eV on Fe)", "starting_structure": "a calculated one from the Alexandria database"}, "values": {"sites": {"Tl": {"Vzz_1e21_V_per_m2": -2.86, "asymmetry": 0.2}, "Y": {"Vzz_1e21_V_per_m2": 1.24, "asymmetry": 0.36}, "Fe": {"Vzz_1e21_V_per_m2": 20.5, "asymmetry": 0.09}, "Cl1": {"Vzz_1e21_V_per_m2": -5.58, "asymmetry": 0.65, "Vzz_axis": "at 89° to its shortest bond (to Fe)", "isotope": "35Cl", "quadrupole_coupling_size_MHz": 11.0, "highest_NQR_line_MHz": 5.89}, "Cl2": {"Vzz_1e21_V_per_m2": -5.24, "asymmetry": 0.75, "Vzz_axis": "at 90° to its shortest bond (to Fe)", "isotope": "35Cl", "quadrupole_coupling_size_MHz": 10.4, "highest_NQR_line_MHz": 5.64}, "Cl3": {"Vzz_1e21_V_per_m2": -5.2, "asymmetry": 0.56, "Vzz_axis": "at 88° to its shortest bond (to Fe)", "isotope": "35Cl", "quadrupole_coupling_size_MHz": 10.3, "highest_NQR_line_MHz": 5.4}}}, "ground_state": {"method": "r²SCAN+U+rVV10", "program": "dft", "energy_above_hull_meV_per_atom": 41, "magnetic_order": "ferromagnetic", "kind_of_order_is_decided_in_this_method": false}, "notes_on_the_results": {"notes": ["By Löwdin's projections, Cl1's p orbital along the axis of Vzz holds 1.90 electrons, and the two across it 1.81 each on average; Cl2's p orbital along the axis of Vzz holds 1.90 electrons, and the two across it 1.81 each on average; Cl3's p orbital along the axis of Vzz holds 1.90 electrons, and the two across it 1.81 each on average. These counts move charge from anions to cations, so they compare only between sites with like neighbours, and to about 0.03 electron. In our tests an imbalance of under 0.2 electron followed the gradient poorly.", "The remaining notes are on the crystal's structure and ground state.", "The crystal's relaxation began in space group P312 with 9 atoms in the primitive cell, and didn't keep that symmetry.", "The magnetic order is undecided, since the lowest states are too close to rank with confidence.", "The gap depends on the order: in r²SCAN+U+rVV10 and on the same k-points, another state, with opposed spins and no net moment, has a gap that is 0.08 eV wider.", "The electrons with a U may settle in several states, and this is the lowest that a search found in this cell."]}, "run_times": {"this_property": ["r²SCAN+U+rVV10 single point with electric field gradients (9 atoms, 180 k-points, spin-polarised): 36 s on 16 vCPUs (Intel Xeon).", "r²SCAN+U+rVV10 single point (9 atoms, 180 k-points, spin-polarised): 57 s on 16 vCPUs (Intel Xeon).", "Together these used 25 vCPU-minutes."]}}